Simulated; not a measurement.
{"formula": "CuSeO4", "space_group": "P-1", "property": "altermagnetism and spin splitting", "method": {"name": "r²SCAN+U (U = 3 eV on Cu)", "program": "dft", "known_error": "Its classing of a given order agreed with a second analysis for all 137 antiferromagnets in our tests, so it is as sure as the calculated order and structure."}, "notes": ["These values belong to the calculated collinear order, which may well not be the real one, and another order would have others.", "The remaining notes are on the crystal's structure and ground state.", "In our tests on ten oxides and oxychlorides of divalent Cu, the gap in r²SCAN with a U missed measured ones by 0.4 eV on average, and was from 1.0 too narrow to 0.4 too wide.", "r²SCAN+U can choose the wrong magnetic order, or give one to a crystal that really has none."], "caution": "The crystal's structure or ground state is in some doubt; see the notes after the results.", "structure": {"cell": {"a": 4.822, "b": 5.077, "c": 7.353, "alpha": 70.45, "beta": 84.65, "gamma": 76.21}, "sites": [["Cu", "1a", 0, 0, 0], ["Cu", "1f", 0.5, 0, 0.5], ["Se", "2i", 0.0805, 0.6076, 0.7275], ["O", "2i", 0.1807, 0.2539, 0.7839], ["O", "2i", 0.1837, 0.6969, 0.9023], ["O", "2i", 0.2431, 0.7476, 0.5228], ["O", "2i", 0.2683, 0.2967, 0.2968]], "relaxed_in": "r²SCAN+U (U = 3 eV on Cu)", "starting_structure": "a calculated one from the Alexandria database"}, "values": {"is_altermagnet": false, "largest_spin_moment_within_a_sphere_μB": 0.73}, "measured": ["Measured on CuO4Se (Pnma): ordered moment 0.9 μB (for Cu, give or take 0.1, at 7.2 K, by neutron diffraction, on a powder).", "Measured on CuSeO4 (Pnma): ordered moment 0.9 μB (for Cu, 7.2 K)."], "ground_state": {"method": "r²SCAN+U", "program": "dft", "energy_above_hull_meV_per_atom": 28, "magnetic_order": "antiferromagnetic"}, "notes_on_the_results": {"notes": ["In the calculated order, spins are parallel out to 4.82 Å, and opposed in all of the Cu1–Cu1 pairs at 5.08 Å and in all of the Cu2–Cu2 pairs at 5.08 Å. An element's sites are numbered as they come in the structure. The real crystal's pattern can be another.", "It isn't an altermagnet, since a translation takes one spin's atoms to the other's, which makes the two spins' bands the same at every k-point. None of the orders that were searched is one.", "The remaining notes are on the crystal's structure and ground state.", "The crystal's relaxation moved far from the starting structure.", "The crystal lies 28 meV per atom above another structure of this formula, one from the Materials Project in space group Pnma."]}}